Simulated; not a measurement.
{"property": "capture of carriers at a defect's level", "host": "Hf₀.₅Zr₀.₅O₂ in hafnia's polar orthorhombic form, with Hf and Zr in alternate (001) planes", "formula": "HfZrO4", "space_group": "Pc", "defect": "Ga on a site of Hf next to a vacancy of O", "symbol": "Ga_Hf–v_O", "level": "(-2/-3)", "lies_on": "site 2 of O's 4 kinds (2 Hf and 1 Zr at a mean 2.11 Å in the crystal)", "series": ["Capture at the levels of Ga_Hf–v_O in Hf₀.₅Zr₀.₅O₂ in hafnia's polar orthorhombic form, with Hf and Zr in alternate (001) planes", "Capture at the (-2/-3) level of Ga_Hf in Hf₀.₅Zr₀.₅O₂ in hafnia's polar orthorhombic form, with Hf and Zr in alternate (001) planes, alone and with a neighbouring defect", "Capture at the (-2/-3) level of v_O in Hf₀.₅Zr₀.₅O₂ in hafnia's polar orthorhombic form, with Hf and Zr in alternate (001) planes, alone and with a neighbouring defect"], "method": "Every value is calculated by DFT, and not measured, in our plane-wave PAW DFT code. Each is under its method's name: the screened hybrid HSE06; DD-r²SCAN, which is r²SCAN with a share of 1/ε∞ = 0.205 of unscreened exact exchange; the middle-range hybrid HISS; or plain r²SCAN, whose gap is too narrow. The cell has 144 sites, on r²SCAN's lattice, with one mean-value k-point and smooth cutoffs centred on 510 eV (HSE06 and HISS) and 540 eV (DD-r²SCAN and r²SCAN). Each charge's start came from a search of many sites, shapes and spins in r²SCAN and HSE06, on an earlier build. HSE06 relaxed those starts. To find two states that a downhill path joins, one charge's structure is then given the other charge and relaxed. Each method relaxed both states at those spins, and followed each along the line through the minima, with closed shells kept unpolarised. Lower electronic states were searched for at both minima's structures, and not at the other points. The points take a looser SCF tolerance than the default, which moved a test's energy by under 0.2 meV. Where the carrier leaves its orbital on the defect, the difference of the two curves is extended as a straight line. Levels have Kumagai and Oba's correction (Phys. Rev. B 89, 195205), and count from that method's own band edges. The ions beyond the cell are added, as a second vibration that a point charge displaces, to the relaxation energies, Huang–Rhys factors, light, barriers and cross-sections. Cross-sections follow Alkauskas, Yan and Van de Walle (Phys. Rev. B 90, 075202), on each method's anharmonic curves. All take HSE06's electron–phonon coupling with the bands within 26 meV of the edge, uncorrected for the cell's charge, and a point charge's Sommerfeld factor at HSE06's harmonic mean mass. That analysis is by our own code. There is no spin–orbit coupling, dispersion term, vibrational entropy or narrowing of the gap by vibrations.", "lab_check": {"result": "This kind missed most of the marks that were set before it was compared with measurements. Only its levels passed. The figures are HSE06's, mostly for Si, Ge and GaN, and no gate oxide or silicon nitride was checked.", "levels": "Passed in HSE06 and DD-r²SCAN, and missed in the other two. 55 of 57 were found, and missed by 0.13 eV on average (10% of the gap), and by up to 0.67. DD-r²SCAN's missed by 0.13, HISS's by 0.18 and r²SCAN's by 0.28. Differences within a host missed by 0.14 eV, which is 90% of their mean size, though those over 0.2 eV had the right sign in 93% of pairs. The only three in oxides (Ga₂O₃ and ZnO) were all about 0.4 eV too shallow (34 to 71% of their depth). HSE06's gaps of GaN and AlN are 8% too narrow, and the other hybrids' 5 to 16% too wide. Oxides' gaps may be further off.", "relaxation_energies": "Missed. 20 were too large by 0.17 eV on average (53% of the measured mean), as an offset and not a factor, and the other hybrids' were larger still. In GaN about 0.07 eV of that comes from how the measured ones are defined. Changes within a host were good to 28%, and those over 0.1 eV had the right sign in 96% of pairs. Ten phonon energies were 37% too low, largely as they leave out the ions beyond the cell.", "light": "Missed. All 16 energies were too low, by 0.45 eV on average (17%; DD-r²SCAN's missed by 12% and HISS's by 11%) and by up to 1.3 in ZnO, though changes over 0.2 eV within a host all had the right sign. Ten widths in GaN were within 11% on average, but their order was unreliable.", "cross_sections": "Missed badly. 30 of 44 got a value. The 16 that release under three times their relaxation energy were off by a median factor of 10, and by up to 10⁵. The other 14 were off by a median factor of about 6,000, and by up to 10¹⁰ or more, nearly all too low, as were all 7 at attractive centres.", "barriers": "Missed. The cross-sections' own had a value for only 11, which missed by 0.02 eV on average, or as much as their size. Of the 16 classical barriers on the curves, 8 were under 0.1 eV, and the rest were 0.12 to 2.3 eV. So a high barrier or a small cross-section here doesn't show that the real capture is slow."}, "known_error": "A random sample, of 69 levels of 25 defects, was repeated in HSE06 in a cell about twice as large, at one k-point. In gaps over 2 eV the levels moved by 0.3% of the gap on average, the relaxation energies by 1.5% of their mean and the barriers by 5% of theirs. In narrower gaps those were 1.3%, 7% and 27%, the last mostly in a few cases. Cross-sections typically moved under twofold, but at worst by over 10⁵ (in Ge). By the later, fuller set of those repeats, about one in nine distances between the minima, and one in seven Huang–Rhys factors, moved by 10% or more. Searching 26 crossings in all coordinates changed their barriers by about 20% of their mean, and lowered 5 by over 0.1 eV. In a small cell, VASP's HSE06 repeated 172 sums of the two relaxation energies to 0.3% of their mean in the wider gaps, and to 0.5% in the narrower. In one more it ended in another electronic state, and was 55% higher. A barrier that rests on an extended curve is rough. Searching 61 defects again, with three times the random moves, found a lower state at 7 of their 183 stable charges (4%).", "definitions": "Q is the mass-weighted distance along the straight line from the higher charge's minimum (x = 0) to the lower's (x = 1). A charge's relaxation energy is its energy at the other's structure above its own minimum. Its phonon energy is from the cell's curvature along Q about that minimum, and its Huang–Rhys factor counts the phonons in its relaxation. A barrier on the curves is the least classical energy at which the two states meet, with the carrier at its band's edge. Tunnelling or a crossing off the line can make a real activation energy far lower, and a repulsive centre's field adds to it. Marcus's is (released − λ)²/4λ, for the mean relaxation energy λ, where the two are within twofold. A capture is inverted if it releases more than the final charge's relaxation energy. Light's energies are vertical ones, between the level and that band's edge. They're given where they lie in the gap and both charges keep the carrier on the defect, and don't show that it glows. A width is at half height, for a Gaussian. It takes one vibration along the line for all those in the cell, and so is narrower than they would give wherever soft and stiff ones both take part. A cross-section is for direct capture by many phonons alone, into one final structure, and is the coefficient over √(3kT/m), with the density-of-states mass. It leaves out capture through excited or hydrogen-like states, other vibrations, Auger capture and light, so a real one can be far larger. The carrier is taken to be in its band, though many oxides trap holes by themselves. A host's atom between the sites, with an empty site beside it, has sometimes just swung aside by about 1 Å, with its bonds whole. A small v is a vacancy.", "notes_with_values_in_HSE06_unless_they_name_another_method": ["In this host HSE06 traps a hole with no defect, about 0.35 eV from its band's edge. So a defect binds one only by as much as its level is deeper than that.", "Some of these results are doubtful; see the notes after them."], "band_gap_eV": {"HSE06": 5.62, "DD-r²SCAN": 6.33, "HISS": 6.49, "r²SCAN": 4.47}, "level_above_valence_band_eV": {"HSE06": 5.18, "DD-r²SCAN": 5.64, "HISS": 5.93, "r²SCAN": 4.38}, "distance_between_the_minima_u½Å": {"HSE06": 3.41, "DD-r²SCAN": 3.27, "HISS": 3.3, "r²SCAN": 3.25}, "longest_move_of_an_atom_Å": {"HSE06": 0.31, "DD-r²SCAN": 0.28, "HISS": 0.28, "r²SCAN": 0.3}, "part_of_each_relaxation_energy_from_ions_beyond_the_cell_eV": 0.29, "states": [{"charge": -2, "net_spin_μB": 1, "structure_in_HSE06": "One Ga lies 0.96 Å from a 7-fold site of Hf, with 2 O at 1.97 to 2.03 Å. A 3-fold site of O is empty, 1.28 Å from the Ga.", "relaxation_energy_eV": {"HSE06": 0.87, "DD-r²SCAN": 0.89, "HISS": 0.93, "r²SCAN": 0.78}, "phonon_energy_meV": {"HSE06": 19, "DD-r²SCAN": 21, "HISS": 21, "r²SCAN": 19}, "Huang_Rhys_factor": {"HSE06": 34.0, "DD-r²SCAN": 33.0, "HISS": 34.0, "r²SCAN": 30.0}}, {"charge": -3, "net_spin_μB": 0, "structure_in_HSE06": "One Ga lies between the sites, with 2 O at 1.98 to 2.04 Å, 1 Hf at 2.80 Å and 1 Zr at 2.89 Å. A 3-fold site of O is empty, 1.11 Å from the Ga. A 7-fold site of Hf is empty, 1.26 Å from the Ga. The two empty sites are 2.04 Å apart.", "relaxation_energy_eV": {"HSE06": 0.79, "DD-r²SCAN": 0.81, "HISS": 0.87, "r²SCAN": 0.66}, "phonon_energy_meV": {"HSE06": 21, "DD-r²SCAN": 22, "HISS": 23, "r²SCAN": 20}, "Huang_Rhys_factor": {"HSE06": 27.0, "DD-r²SCAN": 27.0, "HISS": 28.0, "r²SCAN": 22.0}}], "electron_capture": {"reaction": "Ga_Hf–v_O(-2) + e⁻ → Ga_Hf–v_O(-3)", "centre": "repulsive", "energy_released_eV": {"HSE06": 0.44, "DD-r²SCAN": 0.69, "HISS": 0.56, "r²SCAN": 0.09}, "barrier_on_the_curves_eV": {"HSE06": 0.04, "DD-r²SCAN": 0.01, "HISS": 0.03}, "Marcus's_barrier_eV": {"HSE06": 0.05, "DD-r²SCAN": 0.01, "HISS": 0.03, "r²SCAN": 0.14}, "absorbed_light_that_frees_the_carrier_eV": {"HSE06": 1.31, "DD-r²SCAN": 1.57, "HISS": 1.5, "r²SCAN": 0.87}, "direct_multiphonon_cross_section_at_300_K_cm²": {"HSE06": 9.8e-20, "DD-r²SCAN": 4.1e-19, "HISS": 1.5e-19, "r²SCAN": 1.7e-21}, "its_range_among_the_hybrids_in_decades": 0.6, "in_HSE06": {"coupling_eV_per_u½Å": 0.006, "coupling_taken_at": "Ga_Hf–v_O(-3)", "Sommerfeld_factor_at_300_K": 0.0004, "coefficient_at_300_K_cm³_per_s": 8.5e-13, "cross_section_cm²": {"150 K": 6.8e-21, "450 K": 3.4e-19}, "its_activation_energy_near_300_K_eV": 0.09}}, "hole_capture": {"reaction": "Ga_Hf–v_O(-3) + h⁺ → Ga_Hf–v_O(-2)", "centre": "attractive", "energy_released_eV": {"HSE06": 5.18, "DD-r²SCAN": 5.64, "HISS": 5.93, "r²SCAN": 4.38}, "barrier_on_the_curves_eV": {"HSE06": "over 2.5", "DD-r²SCAN": "over 2.5", "HISS": "over 2.5", "r²SCAN": "over 2.5"}, "Marcus's_barrier_eV": {"HSE06": "over 2.5", "DD-r²SCAN": "over 2.5", "HISS": "over 2.5", "r²SCAN": "over 2.5"}, "emitted_light_eV": {"HSE06": 4.31, "DD-r²SCAN": 4.76, "HISS": 5.0, "r²SCAN": 3.6}, "its_width_at_0_K_eV": {"HSE06": 0.45, "DD-r²SCAN": 0.46, "HISS": 0.46, "r²SCAN": 0.44}, "doubts_on_the_cross_section": "In HSE06 the capture releases over three times its relaxation energy, where one vibration gives far too little, and other routes usually take over. An attractive centre often captures much faster through its hydrogen-like states.", "direct_multiphonon_cross_section_at_300_K_cm²": {"HSE06": "under 1e-24", "DD-r²SCAN": "under 1e-24", "HISS": "under 1e-24", "r²SCAN": "under 1e-24"}, "in_HSE06": {"coupling_eV_per_u½Å": 0.0083, "coupling_taken_at": "Ga_Hf–v_O(-2)", "Sommerfeld_factor_at_300_K": 27.0}}, "agreement_between_methods": {"the_level_lies": {"in the gap's upper half": "HSE06, DD-r²SCAN, HISS and r²SCAN"}, "the_lower_barrier_on_the_curves_is": {"the electron's": "HSE06, DD-r²SCAN, HISS and r²SCAN"}, "the_electron's_capture_is": {"not inverted": "HSE06, DD-r²SCAN, HISS and r²SCAN"}, "the_hole's_capture_is": {"inverted": "HSE06, DD-r²SCAN, HISS and r²SCAN"}, "range_of_λ_among_the_hybrids_as_percent_of_its_mean": 8}, "atoms_in_HSE06": {"orbital_that_takes_the_carrier": "By Löwdin's projections at x = 0.5 and one k-point, which can make like atoms differ, it has 22% on Zr2 (mostly d), 22% on Ga1 (mostly p), 15% on Hf1 (mostly d) and 6% on Zr1 (mostly d), and 4% on the half of the atoms that is furthest from the defect.", "bonds_and_near_distances_that_change_most_Å_from_-2_to_-3": ["Hf1–Ga1 3.038 → 2.796", "Zr1–Ga1 3.227 → 3.049", "Zr2–Ga1 3.051 → 2.890", "O7–Hf1 2.331 → 2.446", "O1–Ga1 1.968 → 2.040", "Zr3–O6 2.154 → 2.094", "Hf1–O8 2.074 → 2.133", "Zr1–Hf1 3.631 → 3.583"], "shortest_distances_between_a_vacancy's_neighbours_Å": ["Hf–Ga 3.04 → 2.80 (3.77 in the perfect crystal)", "Zr–Ga 3.23 → 3.05 (3.72 in the perfect crystal)", "Zr–Hf 3.63 → 3.58 (3.43 in the perfect crystal)"], "columns": "atom | place at x = 0, in Å from the defect's middle | move to x = 1, in Å | moments at x = 0 and 1, in μB | Bader charges likewise", "nearest_atoms": ["Ga1 | 0.36 -0.37 0.37 | 0.02 0.30 -0.05 | 0.21 0.00 | 0.62 0.33", "O1 | 1.04 -0.33 2.22 | 0.00 -0.03 0.01 | 0.02 0.00 | -1.36 -1.35", "O2 | 2.24 -0.24 -0.39 | -0.01 0.01 0.02 | 0.01 0.00 | -1.37 -1.37", "Hf1 | -2.12 1.38 0.45 | 0.10 -0.01 0.01 | 0.12 0.00 | 2.61 2.49", "Zr1 | 0.24 1.42 -2.31 | -0.03 -0.03 -0.04 | 0.02 0.00 | 2.66 2.57", "O3 | -1.04 2.57 -0.92 | 0.02 0.03 -0.01 | 0.01 0.00 | -1.42 -1.42", "O4 | -2.94 -0.29 -0.36 | -0.03 0.00 0.03 | 0.01 0.00 | -1.40 -1.41", "O5 | -0.98 -2.31 1.63 | -0.03 -0.03 0.02 | 0.01 0.00 | -1.34 -1.34", "Zr2 | 0.15 1.41 2.84 | 0.00 0.00 -0.04 | 0.28 0.00 | 2.52 2.44", "O6 | -0.94 2.89 1.64 | -0.03 0.07 0.03 | 0.04 0.00 | -1.42 -1.41", "O7 | -3.71 2.40 -0.91 | -0.01 0.02 -0.03 | 0.00 0.00 | -1.39 -1.38", "O8 | -3.52 2.38 1.60 | -0.01 -0.02 -0.02 | 0.00 0.00 | -1.38 -1.39", "Zr3 | -2.46 3.76 2.88 | -0.02 -0.01 -0.01 | 0.01 0.00 | 2.73 2.72"]}, "curves_in_HSE06": {"columns": "x | Q in u½Å | the cell's energy in eV above its own minimum, of Ga_Hf–v_O(-2) | of Ga_Hf–v_O(-3). Brackets mark a point that the curve leaves out, as one charge's electrons are changing their state there or before it, and a dash one that wasn't obtained.", "points": ["-2.71 | -9.23 | 3.080 | –", "-1.73 | -5.89 | 1.303 | –", "-1.11 | -3.78 | 0.588 | (1.447)", "-0.51 | -1.73 | 0.128 | (0.959)", "0.00 | 0.00 | 0.000 | 0.507", "0.25 | 0.85 | 0.033 | 0.305", "0.50 | 1.70 | 0.137 | 0.144", "0.75 | 2.56 | 0.318 | 0.038", "1.00 | 3.41 | 0.582 | 0.000", "1.49 | 5.07 | 1.359 | 0.161", "1.93 | 6.58 | 2.386 | 0.618", "2.38 | 8.10 | 3.745 | 1.412", "2.84 | 9.68 | 5.496 | 2.608"]}, "host_crystal": {"primitive_cell_Å": ["0.0000 5.0511 0.0000", "-0.0077 0.0000 5.0781", "5.2654 0.0000 -0.0080"], "supercell_matrix": [[-2, 1, -1], [1, -2, -1], [-1, -2, 1]], "nearest_image_Å": 12.5, "means_over_directions_in_r²SCAN": {"optical_permittivity": 4.88, "static_permittivity": 23.6, "mean_longitudinal_optical_phonon_meV": 83}, "masses_of_one_band_and_valley_in_HSE06": {"electron": {"density_of_states": 1.8, "harmonic_mean": 1.8}, "hole": {"density_of_states": 2.5, "harmonic_mean": 1.7}}}, "notes_on_the_results": {"notes_with_values_in_HSE06_unless_they_name_another_method": ["In Ga_Hf–v_O(-3), Ga has left its site."]}, "run_times": ["HSE06 relaxation and search for lower electronic states in our DFT code, 3 runs (143 atoms): 30 to 45 s each on one H100.", "HSE06 in our DFT code: both charges' relaxations, the points of both curves, and the searches for lower electronic states (143 atoms): 280 s on one H100.", "HSE06 relaxation of the perfect supercell, and band edges in the primitive cell, in our DFT code (144 atoms): 24 s on one H200.", "HSE06 electron–phonon couplings with the band edges in our DFT code (143 atoms): 152 s on one H100.", "DD-r²SCAN in our DFT code: both charges' relaxations, the points of both curves, and the searches for lower electronic states (143 atoms): 339 s on one H100.", "DD-r²SCAN relaxation of the perfect supercell, and band edges in the primitive cell, in our DFT code (144 atoms): 24 s on one H200.", "HISS in our DFT code: both charges' relaxations, the points of both curves, and the searches for lower electronic states (143 atoms): 330 s on one H100.", "HISS relaxation of the perfect supercell, and band edges in the primitive cell, in our DFT code (144 atoms): 34 s on one H200.", "r²SCAN in our DFT code: both charges' relaxations, the points of both curves, and the searches for lower electronic states (143 atoms): 1,297 s on 32 vCPUs (AMD EPYC 9755).", "r²SCAN relaxation of the perfect supercell, and band edges in the primitive cell, in our DFT code (144 atoms): 17 s on 32 vCPUs (AMD EPYC)."]}